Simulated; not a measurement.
{"film": "hydrogenated amorphous carbon (a-C:H) with 36% H", "guest": "Y", "charge": "+1", "method": "Plane-wave PAW DFT in our DFT code, at Γ, in fixed periodic cells with one added atom of the guest. Many starts were proposed by a learned potential, and r²SCAN found every structure here, with a cutoff of 330 eV, coarse grids and a held total spin. Energies are single points at those structures, with a free spin and the program's search for lower electronic states, in r²SCAN, r²SCAN+rVV10 and PBEsol at 570 eV, and in HSE06 and DD-PBE0 at 510 eV. (The cutoffs are smooth, and the program's warnings quote their upper ends, 10% higher.) Another method may prefer another site, spin or path than r²SCAN's. DD-PBE0 is PBE0 with 1/ε∞ of exact exchange, here 0.27. A full shell with a wide gap was tested for a magnetic state only in r²SCAN. There is no spin–orbit coupling, and no thermal or zero-point term. A cell's highest filled and lowest empty Kohn–Sham levels are given where they lie at the guest, shifted for its images, which can put them outside the gap.", "cells": "The film is modelled by 5 periodic cells, with no surface, which were chosen from 12 for a low energy and a wide gap. Each was built from chosen groups, with no dangling bond, by Wooten, Winer and Weaire's bond switching on our own rough springs, at a chosen 1.75 g/cm³, so its chemistry is assumed, and a deposited film has more defects. The learned potential PET-MAD-S 1.6 then relaxed each, with or without a brief anneal, and kept whichever of 20 or more local disturbances lowered it, and r²SCAN+rVV10 relaxed it to zero stress. This record uses 2 of them.", "check_against_measurements": "This film and charge haven't been checked. In the method's main check, which it missed, singly charged ions' barriers in SiO₂ and As₂Se₃ were about a quarter too low. Six looser comparisons were from 56% too low to 31% too high, and four disputed or doubtful measurements were missed by factors of 2 to 9.", "known_errors": "Cells' barriers scatter by a median 21% of their mean. A missed chain leaves a barrier too high, and a missed site too low. Searched twice as hard from another seed, 11 barriers under 2.8 eV moved by a mean of 7% (37% at worst). Higher ones are usually too high: 11 moved by a mean of 12% (39% at worst), mostly downwards. The RPA, at r²SCAN's structures, differed from 113 full shells' barriers by a mean of 4%, and VASP's r²SCAN from 14 barriers by 1%. In cells four times as large, 9 barriers at charge +1 moved by a mean of 1.4%, and 3 other saddles weren't found again. Real films have rarer and deeper traps, and other defects, than a few small cells do.", "film_alone": {"atoms_in_a_cell": {"C": 96, "H": 54}, "density_g_per_cm3": 1.75, "r²SCAN_permittivity_at_Γ_as_a_median_of_three_cells": {"static": 3.82, "optical": 3.73}, "gap_at_Γ_eV": {"r²SCAN": 2.42, "r²SCAN+rVV10": 2.41, "PBEsol": 2.22, "HSE06": 3.15, "DD-PBE0": 4.03}}, "definitions": "A cell's barrier is the highest top on the lowest chain of hops found that takes the guest from its lowest site to a site at least 10 Å away, and counts from the lowest site. The search, in r²SCAN, pulled the guest from the low sites in many directions, ran elastic bands between some of them, converged the saddles that mattered, and relaxed to both sides of each. The other methods were run only at the first site and r²SCAN's one or two highest tops, so they can miss their own highest. It's that atom's own barrier, with no field and no other defect. The charge is the whole cell's, and the barrier has no correction for its images. The film's strain energy is that of its atoms as they stand, with the guest taken away, over the untouched film. Its lasting change compares the last site with the first, each emptied and relaxed. Two of the film's atoms count as bonded up to 0.33 Å over their covalent radii's sum, unless both are Si, Ge, B or P and they share two or more N, O or C neighbours. A bond is listed as broken or made only if their distance also changes by over 0.5 Å, and a metal's contacts with metals, Si or Ge aren't listed.", "this_charge's_mean_energy_over_the_stablest_at_mid-gap_eV": {"r²SCAN": 0.0, "HSE06": 0.0}, "methods_spread_percent_of_r²SCAN's": 14, "methods_agree_on_the_cells'_order": true, "rates": {"about": "log₁₀ of the rate a second of such a move, from each method's mean barrier, with an assumed prefactor of 10¹³ a second, no field, and the film and the charge unchanged. An error of 0.2 eV is 1.5 powers of ten at 400 °C.", "100 °C": {"r²SCAN": -23.2, "r²SCAN+rVV10": -23.1, "PBEsol": -20.5, "HSE06": -25.1, "DD-PBE0": -25.6, "r²SCAN's_slowest_and_fastest_cells": [-33.5, -13.0]}, "400 °C": {"r²SCAN": -7.1, "r²SCAN+rVV10": -7.0, "PBEsol": -5.6, "HSE06": -8.1, "DD-PBE0": -8.4, "r²SCAN's_slowest_and_fastest_cells": [-12.8, -1.4]}}, "by_cell": {"cell 1": {"search": "11 paths that a learned potential proposed, 203 pulls (6 of them drawing together atoms of the film that had lost a bond) and 15 bands met 77 sites and 33 converged saddles, in 9,565 force calls, of which the last 3,709 gained little or nothing.", "r²SCAN": {"lowest_site": {"film's_bonds_changed": {"broken": {"C–C": 1}}, "neighbours_Å": "H 2.25, C 2.33, C 2.37, H 2.41, C 2.52, C 2.73, C 2.94", "guest's_Bader_charge_e": 1.96, "cell's_moment_μB": 0, "film's_strain_energy_eV": 3.24, "atoms_within_3.6_Å_of_the_guest_xyz": "H -1.95 -1.07 -0.36; C -1.42 1.73 -0.66; C 1.23 0.13 2.02; H -0.26 -0.77 -2.27; C 0.59 -1.38 -1.96; C 2.23 -0.37 1.12; C 0.87 1.51 1.89; C 1.32 2.26 0.81; C 2.15 1.68 -0.21; C 2.82 0.57 0.19; H -1.46 1.84 -1.75; C -2.29 -1.80 0.39; C 0.01 -2.94 0.10; H -2.49 0.03 1.58; C -1.08 -2.62 0.86; H 0.81 -0.49 2.81; C 2.56 -1.62 0.64; C 0.32 -2.76 -1.40; C -1.69 2.91 -0.06; C 1.75 -1.28 -2.65; H -0.93 1.39 3.00; C -2.95 -0.96 1.52; H 1.50 0.68 -3.08; H -2.12 2.13 1.81; H 1.80 1.97 -2.30; C -0.09 2.08 2.91"}, "highest_top": {"distance_from_the_lowest_site_Å": 10.3, "film's_bonds_changed_since_then": {"broken": {"C–H": 1}, "made": {"C–C": 2}}, "neighbours_Å": "H 1.87, C 2.30, H 2.39, C 2.48, C 2.72", "guest's_Bader_charge_e": 1.93, "cell's_moment_μB": 0, "film's_strain_energy_eV": 4.42, "atoms_within_3.6_Å_of_the_guest_xyz": "H 1.43 0.58 1.07; C 0.00 1.76 -1.49; H -2.16 -0.98 0.24; H 0.17 0.97 2.21; C 1.69 -1.07 -1.46; H -0.72 1.28 -2.15; C -1.94 -1.68 -0.60; C -1.65 -0.98 -1.92; C 1.36 1.40 -1.97; C 1.98 0.18 -2.15; C 0.66 -2.05 -2.03; C -1.03 -2.79 -0.27; C -0.53 -1.28 -2.66; C 2.62 -1.47 -0.56; H 2.70 0.15 1.59; C 0.04 -3.02 -1.05; H 0.83 3.04 0.93; H -3.32 0.31 -0.27; H 2.43 -2.35 0.04; C -0.25 1.64 2.98; H 1.24 -0.59 3.23; C -0.32 3.24 -1.41"}, "hops": [{"top_eV": 1.03, "neighbours_at_the_top_Å": "H 2.28, C 2.33, C 2.36, H 2.44, C 2.44, C 2.47, C 2.52, C 2.93", "next_site_eV": 0.72, "neighbours_there_Å": "C 2.34, C 2.34, H 2.37, C 2.40, C 2.44, C 2.62, C 2.75", "guest_moves_Å": 0.5, "film's_largest_move_Å": 1.6}, {"top_eV": 1.9, "neighbours_at_the_top_Å": "H 2.01, H 2.17, H 2.23, H 2.28, C 2.34, C 2.38", "next_site_eV": 0.73, "guest_moves_Å": 2.7, "film's_largest_move_Å": 1.4}, {"top_eV": 1.05, "neighbours_at_the_top_Å": "H 1.97, H 2.19, H 2.20, H 2.23, H 2.24, C 2.41, C 2.54, H 2.69", "next_site_eV": 0.64, "neighbours_there_Å": "H 1.97, H 2.20, H 2.28, H 2.33, H 2.38, C 2.43, H 2.49, C 2.79", "guest_moves_Å": 2.3, "film's_largest_move_Å": 1.7}, {"top_eV": 1.68, "neighbours_at_the_top_Å": "H 1.87, H 2.03, C 2.41, C 2.44, H 2.48, H 2.55", "next_site_eV": 0.99, "guest_moves_Å": 4.3, "film's_largest_move_Å": 2.7, "lesser_sites_passed": 1}, {"neighbours_at_the_top_Å": "H 1.87, C 2.30, H 2.39, C 2.48, C 2.72", "next_site_eV": 1.24, "neighbours_there_Å": "H 1.97, H 2.25, C 2.40, C 2.40, H 2.44, H 2.76", "guest_moves_Å": 2.9, "film's_largest_move_Å": 5.8, "lesser_sites_passed": 1}], "film's_bonds_changed_at_the_end": {"broken": {"C–H": 1}, "made": {"C–C": 2}}, "lasting_change_in_the_film_eV": 1.08}}, "cell 2": {"search": "6 paths that a learned potential proposed, 1726 pulls (311 of them drawing together atoms of the film that had lost a bond) and 23 bands met 352 sites and 111 converged saddles, in 63,398 force calls, of which the last 2,789 gained little or nothing.", "r²SCAN": {"lowest_site": {"film's_bonds_changed": {"broken": {"C–H": 5}, "made": {"C–H": 5, "C–C": 1}}, "neighbours_Å": "C 2.32, C 2.51, C 2.53, C 2.55, C 2.55", "guest's_Bader_charge_e": 1.95, "cell's_moment_μB": 0.0, "guest's_Hirshfeld_moment_μB": 0.07, "film's_strain_energy_eV": 0.44, "atoms_within_3.6_Å_of_the_guest_xyz": "C 0.64 2.10 -0.77; C -1.79 1.60 -0.76; C -2.29 -1.08 0.15; C -2.17 -0.29 1.31; C -1.13 -0.59 2.21; C -0.57 2.23 -1.39; C -1.48 -2.25 -0.17; C -0.52 -1.91 1.98; C -2.38 0.60 -1.49; H -1.32 2.26 1.24; C -0.81 -2.82 0.95; C -2.22 2.09 0.64; C -0.92 -0.75 -3.08; C -3.25 -0.51 -0.86; H 0.86 3.19 1.10; C -3.04 0.96 1.47; C -1.96 0.36 -2.91; C -1.33 -2.93 -1.54; C 1.89 2.78 -1.27"}, "highest_top": {"distance_from_the_lowest_site_Å": 4.7, "film's_bonds_changed_since_then": {"broken": {"C–H": 1}, "made": {"C–H": 1}}, "neighbours_Å": "H 1.96, H 2.07, H 2.19, C 2.21, H 2.58, H 2.80, C 2.88", "guest's_Bader_charge_e": 1.81, "cell's_moment_μB": 0.0, "guest's_Hirshfeld_moment_μB": 0.18, "film's_strain_energy_eV": 0.95}, "hops": [{"top_eV": 2.18, "neighbours_at_the_top_Å": "C 2.46, C 2.47, C 2.50, C 2.57, C 2.69, C 3.16", "next_site_eV": 1.38, "neighbours_there_Å": "H 2.35, C 2.37, C 2.40, C 2.46, C 2.57, C 2.61, C 2.70, C 3.02", "guest_moves_Å": 0.3, "film's_largest_move_Å": 2.4, "lesser_sites_passed": 1}, {"top_eV": 3.44, "neighbours_at_the_top_Å": "H 1.96, H 2.07, H 2.19, C 2.21, H 2.58, H 2.80, C 2.88", "next_site_eV": 1.62, "neighbours_there_Å": "H 2.08, H 2.28, H 2.33, C 2.34, C 2.42, C 2.61, C 2.70, C 2.73", "guest_moves_Å": 4.8, "film's_largest_move_Å": 1.8, "lesser_sites_passed": 4}, {"top_eV": 2.5, "top_is": "the highest point of a pull or a band, as no saddle converged", "neighbours_at_the_top_Å": "H 1.91, H 2.22, H 2.22, C 2.40, C 2.66, C 2.69, C 2.77", "next_site_eV": 0.69, "neighbours_there_Å": "H 1.98, H 2.08, H 2.24, C 2.43, C 2.51, C 2.61, H 2.64, C 2.82", "guest_moves_Å": 1.4, "film's_largest_move_Å": 1.9, "lesser_sites_passed": 1}, {"top_eV": 2.25, "neighbours_at_the_top_Å": "H 1.94, H 1.98, H 2.15, C 2.40, H 2.55, C 3.11, C 3.12", "next_site_eV": 1.74, "neighbours_there_Å": "H 1.95, H 2.15, H 2.23, H 2.31, C 2.33, H 2.49, C 3.07", "guest_moves_Å": 2.9, "film's_largest_move_Å": 0.9}, {"top_eV": 2.63, "next_site_eV": 2.0, "neighbours_there_Å": "H 1.98, H 2.11, H 2.14, H 2.32, H 2.36, C 2.40, C 2.61, C 2.82", "guest_moves_Å": 2.1, "film's_largest_move_Å": 1.2, "lesser_sites_passed": 1}, {"top_eV": 2.67, "neighbours_at_the_top_Å": "H 1.95, H 1.99, H 2.31, H 2.44, H 2.46, C 2.54, H 2.74, C 2.91", "next_site_eV": 2.49, "neighbours_there_Å": "H 1.95, H 2.02, H 2.31, C 2.49, H 2.50, C 2.58, H 2.64, C 2.78", "guest_moves_Å": 3.6, "film's_largest_move_Å": 0.5, "lesser_sites_passed": 3}], "film's_bonds_changed_at_the_end": {"broken": {"C–H": 2}, "made": {"C–H": 1}}, "lasting_change_in_the_film_eV": -1.07}}}, "doubts": ["Some of these results are doubtful; see the notes after them."], "notes_on_the_results": {"doubts": ["In cell 1 the guest leaves the film damaged, so a lower way probably exists, which may be a collective one.", "At the lowest site in cell 2, the state in r²SCAN, r²SCAN+rVV10 and DD-PBE0 has opposite spins on different atoms, but the structure was found without spin.", "At the highest top in cell 2, the state in r²SCAN and r²SCAN+rVV10 has opposite spins on different atoms, but the structure was found without spin."]}, "run_times": ["further relaxations at one charge, in r²SCAN at the searches' cutoff, in our DFT code, 2 runs (151 atoms): 2,140 to 3,299 s each on 8 vCPUs (Intel Xeon).", "a stretch of the search for hops, in r²SCAN at the searches' cutoff, in our DFT code, 5 runs (151 atoms): 735 to 7,288 s each on 16 vCPUs (AMD EPYC, AMD EPYC 9755, Intel Xeon).", "searches for saddles and their ends with a learned potential, and not DFT, 4 runs (151 atoms): 464 to 641 s each on one shared H100.", "saddles from proposed paths, in r²SCAN at the searches' cutoff, in our DFT code, 2 runs (151 atoms): 2,264 to 12,656 s each on 8 vCPUs (AMD EPYC, Intel Xeon).", "single points in r²SCAN, with the search for lower states, in our DFT code, 8 runs (150 to 151 atoms): 204 to 1,363 s each on 8 vCPUs (AMD EPYC 9755, Intel Xeon).", "single points in r²SCAN, then r²SCAN+rVV10, then PBEsol, with the search for lower states, in our DFT code, 5 runs (151 atoms): 126 to 794 s each on 8 vCPUs (AMD EPYC 9755, Intel Xeon).", "single points in HSE06, then DD-PBE0, with the search for lower states, in our DFT code, 5 runs (151 atoms): 24 to 61 s each on one H100.", "relaxations of the film with the guest taken out, in r²SCAN at the searches' cutoff, in our DFT code, 2 runs (150 atoms): 311 to 352 s each on 4 vCPUs (AMD EPYC 9755, Intel Xeon).", "a stretch of the search for hops, in r²SCAN at the searches' cutoff, in our DFT code, 2 runs (151 atoms): 121 to 4,218 s each on one H100."]}